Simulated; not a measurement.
{"fragment": "CH3N", "formula": "CH3N", "face": "Cu(111)", "about": "Part of a network of reactions for the thermal atomic layer deposition of Cu on itself. The slab was cut from the crystal at rev-vdW-DF2's lattice (a = 3.608 Å), and is 6.2 Å thick, with its lowest 50% of atoms held. In rev-vdW-DF2's tests of this slab with Cl, CO and an adatom, a finer k-mesh than the energies' moved an energy of adsorption by up to 0.02 eV (1.4%), a wider cell (where the site was the same) by 0.03 eV (2.2%), and more held layers by 0.04 eV (3.0%), where the percentages are of those energies' mean size.", "method": "Plane-wave PAW DFT. rev-vdW-DF2 made the structures and vibrations, from starts that learned potentials proposed, and r²SCAN+rVV10, optB88-vdW and RPBE are single points on those structures. optB88-vdW is close kin to rev-vdW-DF2, so their agreement shows little, and RPBE has no dispersion, so it binds large fragments too weakly. A star marks what is adsorbed. Each fragment is alone in its cell on a clean face, where a film that grows is crowded and rough. Energies are electronic, with no zero-point energy unless they say so. The slab is Cu64, with its lowest 32 atoms held, in a cell of 0.90 nm² by 22.5 Å, with a dipole correction. Its k-mesh is 2×2 shifted for structures and 4×4 shifted for energies, which are extrapolated from a Gaussian smearing of 0.2 eV. Each energy had a search for lower electronic states. rev-vdW-DF2's also tested for a magnet, and the other methods have spin only where it found one. Free molecules and solids were relaxed in rev-vdW-DF2 too, in cells and meshes of their own, and each method has one cutoff for them and the slab. Atoms count as bonded within 1.22 times the sum of their covalent radii plus 0.1 Å, and hollows of different stacking aren't told apart. Wavenumbers are with the slab held still, so by the reduced mass the stretch of a bond to one of its atoms is too low, by up to about half where that atom is much the lighter.", "search": "The learned potential PET-MAD relaxed 40 starts, which were made by docking it at random sites. It then tried 16 changes to the lowest. Another learned potential relaxed 96 more starts. DFT relaxed 2 of the proposed structures.", "known_errors": ["Against 9 binding energies of H, O and small molecules on Ru, Rh and Ir, derived from measurements, the mean absolute error was 0.33 eV (29% of the mean size) in rev-vdW-DF2, 0.49 (43%) in r²SCAN+rVV10, 0.33 (29%) in optB88-vdW and 0.29 (25%) in RPBE. In rev-vdW-DF2, all of them were too strong. RPBE's error is mostly that of NH₃ and two alkanes, which it binds too weakly or not at all. In rev-vdW-DF2, 7 differences between them of over 0.2 eV (0.61 on average) were 25% off, and 100% had the right sign. So rev-vdW-DF2 missed our pass mark (0.2 eV and 25%, with differences under 50% off and 85% right in sign). Trends between faces are barely tested. No measured case had a halogen, a precursor or a large ligand, or was on Mo or a compound.", "A random 75 early fragments were searched again, about three times as hard and from another seed. In rev-vdW-DF2 that found a state over 0.1 eV lower (3% of a mean formation energy) in 6 of them, by at most 0.8 eV. The larger ones among them had had about 50 to 65 starts on PET-MAD, where later ones have 112."], "first_starts_that_became_something_else_on_PET-MAD": {"HCN* + 2 H*": 3, "CN* + 3 H*": 1}, "formation_energy_eV": {"reaction": "CH4(g) + NH3(g) → CH3N* + 2 H2(g)", "rev-vdW-DF2": 1.54, "r²SCAN+rVV10": 1.54, "optB88-vdW": 1.48, "RPBE": 2.3, "range": "0.82 eV, 48% of their mean size (0.06 eV without RPBE)", "signs": "agree"}, "in_rev-vdW-DF2": {"bonded": "N to 3 Cu", "bonds_to_the_slab_Å": {"N5–Cu(s)": [1.91, 1.91, 1.91]}, "own_bonds_Å": {"C1–H2": 1.1, "C1–H3": 1.1, "C1–H4": 1.1, "C1–N5": 1.46}, "bader_charge_e": -0.66, "bader_charges_e": {"C1": 0.34, "H2": 0.01, "H3": 0.01, "H4": 0.01, "N5": -1.03}, "work_function_eV": {"clean": 5.02, "with_it": 4.67}, "d_band_centre_of_the_bonded_atoms_when_clean_eV": -2.44, "largest_move_of_a_slab_atom_Å": 0.12, "wavenumbers_cm-1": "125 132 134 345 382 392 1033 1063 1064 1381 1424 1424 2901 2962 2963", "poses_and_their_eV_above_it_on_the_structures_mesh": [["N to 3 Cu", 0.0], ["N to 3 Cu", 0.09]], "structure_Å": "C1 0.00 0.00 2.68; H2 0.90 -0.51 3.07; H3 -0.89 -0.52 3.08; H4 0.00 1.03 3.08; N5 -0.01 0.00 1.22; Cu(s) -1.35 0.78 0.10; Cu(s) -0.03 -1.53 0.08; Cu(s) 1.31 0.79 0.08"}, "run_times": ["a search for a fragment's poses with the learned potential PET-MAD (69 atoms): 238 s on 16 vCPUs (Intel Xeon).", "relaxations with a learned potential, and not DFT (69 atoms): 11 s on one shared H100.", "rev-vdW-DF2 relaxation of a slab, 3 runs (64 to 69 atoms): 33 to 97 s each on 16 vCPUs (AMD EPYC, Intel Xeon).", "rev-vdW-DF2 single point on a slab, with a search for lower electronic states, 3 runs (64 to 69 atoms): 61 to 339 s each on 16 vCPUs (AMD EPYC, Intel Xeon).", "r²SCAN+rVV10 single point on a slab, with a search for lower electronic states, 2 runs (64 to 69 atoms): 156 to 291 s each on 16 vCPUs (AMD EPYC, Intel Xeon).", "optB88-vdW single point on a slab, with a search for lower electronic states, 2 runs (64 to 69 atoms): 51 to 69 s each on 16 vCPUs (AMD EPYC).", "RPBE single point on a slab, with a search for lower electronic states, 2 runs (64 to 69 atoms): 42 to 74 s each on 16 vCPUs (AMD EPYC, Intel Xeon).", "rev-vdW-DF2 force constants of an adsorbate by finite differences in the DFT code (69 atoms): 1,027 s on 16 vCPUs (Intel Xeon)."]}